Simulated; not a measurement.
{"formula": "Ba2MgBiSb", "space_group": "Cmc2_1", "property": "point defect", "of": {"defect": "Sb on Bi's site"}, "method": {"name": "HSE06 supercell at one k-point, with the atoms held where r²SCAN+rVV10 left them after a search in PBEsol, and corrected for its size", "program": "VASP 6.6.1, with our DFT code for the band gap and the permittivities, and pydefect 0.10.1 for the correction"}, "notes": ["Charges from +2 to −2 were calculated, in a supercell of 50 atoms whose images lie 12.8 Å apart. There, at one mean-value k-point, away from Γ, VASP relaxed 15 defect structures with PBEsol, and then, with r²SCAN+rVV10, the best at each charge that the defect held. A relaxation stops, often at its first step in the second functional, once it is predicted to gain under 4 meV more in the first or 8 meV in the second, and that gain is counted. One that runs out of steps may have up to 50 meV left. The size correction (after Kumagai and Oba) uses a static permittivity of 15.3 to 15.9 by axis.", "An electron that might trap itself beside it wasn't sought. Only the nearest neighbours are listed, so longer bonds may be left out.", "The remaining notes are on the crystal's structure and ground state.", "The ground state's two gaps alone don't show whether spin–orbit coupling has inverted the bands.", "Without spin–orbit coupling, the gap in r²SCAN+rVV10 of a compound of Pb, Bi or Po can be far wider than the real one, as it is in PbTe and Bi₂Te₃.", "With spin–orbit coupling a gap in r²SCAN+rVV10 is usually too narrow, unless the bands are inverted, so it needn't be nearer the real one than the gap without."], "caution": "Some of these results are doubtful; see the notes after them.", "values": {"host_band_gap_eV": 1.19, "stable_charges": [0], "transition_levels": []}, "structure": {"cell": {"a": 4.957, "b": 18.597, "c": 8.423}, "sites": [["Ba", "4a", 0, 0.033, 0], ["Ba", "4a", 0, 0.2022, 0.3171], ["Mg", "4a", 0, 0.4085, 0.145], ["Bi", "4a", 0, 0.1693, 0.7258], ["Sb", "4a", 0, 0.44, 0.7946]], "relaxed_in": "r²SCAN+rVV10", "starting_structure": "a calculated one from the Open Quantum Materials Database"}, "ground_state": {"method": "r²SCAN+rVV10", "program": "our DFT code", "energy_above_hull_meV_per_atom": 5, "magnetic_order": "none"}, "notes_on_the_results": {"notes": ["VASP then ran HSE06 on one of the defect's structures and on the perfect cell, with the atoms held. Those are the states that were stable in r²SCAN or might become so, and the hybrid hasn't tested any other charge. The valence-band top is the perfect cell's highest level, moved by r²SCAN's step from its k-point to the true top, and the gap of 1.2 eV is HSE06's by our DFT code. These values leave out spin–orbit coupling, which narrows the ground state's gap by 0.30 eV.", "The defect is neutral at every Fermi level, with no level found in the gap. No positive state was found to be stable in the gap. No negative state was found to be stable in the gap.", "Counting from the valence-band top, the study from r²SCAN+rVV10's energies, in the same gap, has no level in the gap.", "At a charge of 0, it has 2 Mg at 2.89 Å and 4 Ba at 3.39 to 3.52 Å, where Bi had 2 Mg at 2.95 Å and 4 Ba at 3.43 to 3.53 Å.", "Another form of this crystal is 1 meV per atom lower, so this one may be unstable to a distortion that this supercell can't hold."], "on_the_method": {"known_error": "This sort of defect wasn't checked systematically, but donors' levels deeper than 0.1 eV were 0.3 eV from measured ones on average, and anion vacancies' 0.5 eV."}}, "run_times": {"this_property": ["Our DFT code, r²SCAN single point, 2 runs (10 atoms): 15 s (24 k-points) and 37 s (144 k-points) on 4 vCPUs (AMD EPYC).", "Our DFT code, r²SCAN single point with band energies, 2 runs (10 atoms, 24 k-points): 18 s (bands at 9 k-points) and 37 s (bands at 47 k-points) on 4 vCPUs (AMD EPYC).", "Our DFT code, HSE06 single point with band energies (10 atoms, 48 k-points, bands at 2 k-points): 1.8 min on 32 vCPUs (AMD EPYC).", "Our DFT code, r²SCAN single point with band energies (10 atoms, 48 k-points, bands at 4 k-points): 18 s on 4 vCPUs (AMD EPYC).", "Our DFT code, r²SCAN DFPT Γ-point phonons, permittivity and Born charges with their ground state (10 atoms, 60 k-points, 225-point k-mesh for the density and further k-points of its own for the field's response): 2.5 min on 16 vCPUs (AMD EPYC).", "pydefect, finite-size charge corrections, 12 runs: 1 to 2 s each on 4 vCPUs (AMD EPYC), summing to 23 s.", "Its runs, timed or not, include those on the perfect crystal, and the semilocal search for the defect's structures."]}}